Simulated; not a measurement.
{"formula": "Ba2SrS3", "space_group": "P-3m1", "property": "large polarons", "method": {"name": "r²SCAN+rVV10, by Fröhlich's model and Feynman's solution of it, from the band masses, the Born charges and the vibrations at Γ, with the response to a field in r²SCAN", "program": "dft", "known_error": "In our tests on six simple semiconductors and halides, the electrons' coupling lay within 20% of the value that follows from measurements in five (listed by Devreese, arXiv:cond-mat/0004497) and was half of it in CuCl (whose measured phonon we took from memory), and holes, edges of d or f bands and compounds of Pb, Bi or Po weren't tested."}, "notes": ["Masses are in electron masses, at the polar phonons' energy from each band edge, and α is the Fröhlich coupling. The model leaves out short-range forces, which can trap a carrier whatever its α.", "The remaining notes are on the crystal's structure and ground state.", "The gap in r²SCAN+rVV10 is typically 20 to 30% too narrow, by our tests."], "values": {"electron_frohlich_coupling": 2.0, "electron_polaron_binding_meV": 68, "electron_polaron_mass_m_e": 0.67, "hole_frohlich_coupling": 2.78, "hole_polaron_binding_meV": 96, "hole_polaron_mass_m_e": 1.5, "mean_longitudinal_polar_phonon_meV": 33}, "structure": {"cell": {"a": 4.427, "c": 10.878}, "sites": [["Ba", "2d", "1/3", "2/3", 0.3271], ["Sr", "1a", 0, 0, 0], ["S", "1b", 0, 0, 0.5], ["S", "2d", "1/3", "2/3", 0.8457]], "relaxed_in": "r²SCAN+rVV10", "starting_structure": "a calculated one from the Open Quantum Materials Database"}, "ground_state": {"method": "r²SCAN+rVV10", "program": "dft", "energy_above_hull_meV_per_atom": 12, "magnetic_order": "none"}, "notes_on_the_results": {"notes": ["ε∞ is 4.40 and ε₀ is 11.8, and 1/ε∞ − 1/ε₀, as a mean over directions, is 0.143. The longitudinal polar modes that screen most lie at about 33 meV.", "Electrons, at M: the conductivity mass is 0.44, and α uses ⟨√m⟩² = 0.48. Summed over the polar modes, α is 2.00, and with a mean phonon of 33 meV the length √(ħ/2mω) is 15.5 Å. The polaron is bound by 68.0 meV, and its mass is 0.67. With the band's anisotropy, the coupling is taken to add to the polaron's mass as α = 2.21 would in a round band. By direction and band, the masses run from about 0.32 to 1.2 or more, so one mass stands for them only roughly.", "Holes, at Γ: the conductivity mass is 0.82, and α uses ⟨√m⟩² = 0.92, over 3 bands. Summed over the polar modes, α is 2.78, and with a mean phonon of 33 meV the length √(ħ/2mω) is 11.2 Å. The polaron is bound by 95.7 meV, and its mass is 1.5. The bands' mixing, which is left out, would make the polaron heavier. By direction and band, the masses run from about 0.28 to 2.0 or more, so one mass stands for them only roughly."]}, "run_times": {"this_property": ["r²SCAN+rVV10 finite-difference Γ-point phonons with their ground state (6 atoms, 72 k-points): 29 s on 16 vCPUs (Intel Xeon).", "r²SCAN DFPT permittivity and Born charges with their ground state (6 atoms, 72 k-points, further k-points of its own for the field's response): 23 s on 4 vCPUs (AMD EPYC).", "r²SCAN+rVV10 single point with band energies, 2 runs (6 atoms, 75 k-points): 8 s (bands at 98 k-points) and 8 s (bands at 56 k-points) on 4 vCPUs (Intel Xeon).", "Together these used 10 vCPU-minutes."]}}